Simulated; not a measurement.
{"formula": "UGeTe4", "space_group": "Cmc2_1", "property": "effective masses", "method": {"name": "r²SCAN+rVV10 without spin–orbit coupling or phonons, as the bare bands' conductivity masses, averaged over each edge's carriers at 300 K", "program": "The DFT code and BoltzTraP2 26.3.1"}, "notes": ["The layers lie in the ac plane.", "A carrier's mass is the harmonic mean over directions.", "The distance to the next band is the least at one k-point, among the states within 0.1 eV of the edge.", "The moments are held in their order, which a real crystal may have lost at 300 K. Another order, even of nearly the same energy, can halve or double a heavy mass.", "Values are capped at 50 mₑ. A heavier mass is only rough, and the interpolation's noise can make it far too light.", "In reality an actinide's 5f bands are much changed by spin–orbit coupling and by correlation, which are left out, so the figures for any edge that is made of them are only a rough guide.", "The remaining notes are on the crystal's structure and ground state.", "A partly filled 5f shell has several states in r²SCAN, and a calculation can end in one that is up to 0.1 eV per atom above the lowest, with another gap and another ranking of the magnetic orders.", "The ground state's moments on uranium are the spins alone, without the orbital moments that spin–orbit coupling brings. The real moments on uranium, and their order, may be quite different, or they may vanish.", "With moments on an open 5f shell, the gap in r²SCAN+rVV10 was typically one to two thirds of HSE06's in our tests, both without spin–orbit coupling, which may narrow them.", "With spin–orbit coupling a gap in r²SCAN+rVV10 is usually too narrow, so it needn't be nearer the real one than the gap without.", "r²SCAN+rVV10 can choose the wrong magnetic order, or give one to a crystal that really has none."], "caution": "Some of these results are doubtful; see the notes after them.", "structure": {"cell": {"a": 4.145, "b": 16.379, "c": 11.432}, "sites": [["U", "4a", 0, 0.1556, 0], ["Ge", "4a", 0, 0.2749, 0.2147], ["Te", "4a", 0, 0.1168, 0.733], ["Te", "4a", 0, 0.2112, 0.4317], ["Te", "4a", 0, 0.4029, 0.6894], ["Te", "4a", 0, 0.486, 0.4799]], "relaxed_in": "r²SCAN+rVV10", "starting_structure": "a calculated one from the Alexandria database"}, "values": {"electron_mass_mₑ": 6.7, "electron_masses_by_direction_mₑ": {"along a": 4.3, "along c": 5.0, "along b": "over 50"}, "electron_mass_within_layers_mₑ": 4.6, "electron_density_of_states_mass_mₑ": 8.1, "effective_density_of_conduction_states_at_300_K_per_cm3": 5.7e+20, "distance_to_the_next_conduction_band_of_its_spin_eV": 0.0, "hole_mass_mₑ": 4.3, "hole_masses_by_direction_mₑ": {"along a": 1.5, "along c": "over 50", "along b": "over 50"}, "hole_mass_within_layers_mₑ": 2.9, "hole_density_of_states_mass_mₑ": 6.5, "effective_density_of_valence_states_at_300_K_per_cm3": 4.1e+20, "distance_to_the_next_valence_band_of_its_spin_eV": 0.0}, "ground_state": {"method": "r²SCAN+rVV10", "program": "dft", "energy_above_hull_meV_per_atom": 31, "magnetic_order": "antiferromagnetic"}, "notes_on_the_results": {"notes": ["Spin–orbit coupling, which is left out, takes much of r²SCAN+rVV10's gap, so the real masses may be far from these, and even several times lighter.", "Electrons: 4.33 mₑ along a, 4.97 along c and 73 along b, with a harmonic mean of 6.73. Within the layers the mass runs from 4.33 mₑ along a to 4.97 along c, with a harmonic mean of 4.63. Their density-of-states mass, with all bands and valleys, is 8.06 mₑ. At the edge's own wavevector, the next band of its spin lies 0.04 eV higher. Among the states within 0.1 eV of the edge, that vertical distance falls to zero.", "Holes: 1.47 mₑ along a, 81 along c and 620 along b, with a harmonic mean of 4.33. Within the layers the mass runs from 1.47 mₑ along a to 81 along c, with a harmonic mean of 2.89, or 2.86 with the heavier counted as 50. Their density-of-states mass, with all bands and valleys, is 6.47 mₑ. At the edge's own wavevector, the next band of its spin lies 0.02 eV lower. Among the states within 0.1 eV of the edge, that vertical distance falls to zero.", "HSE06 puts a band edge in another valley, so the masses may differ from these.", "The gap of these bands, 0.52 eV, is well under HSE06's, 1.28, so their edges may be other states than the real ones, or have other shapes.", "The magnetic cell is twice as large as the crystal's primitive cell. That folds the bands, so the next band can be the same one, brought from another wavevector."], "on_the_method": {"known_error": "We have no test on magnets or on bands as narrow as its electrons' and holes', whose masses depend strongly on the functional, and whose real carriers often hop as small polarons."}}, "run_times": {"this_property": ["r²SCAN+rVV10 single point with band energies, 6 runs (24 atoms, 60 k-points, spin-polarised): from 74 s (bands at 1 k-point) to 23 min (bands at 320 k-points) on 16 vCPUs, summing to 56 min.", "BoltzTraP2, band interpolation and Boltzmann transport (24 atoms, 26 bands, 368 irreducible k-points): 4 s on 4 vCPUs (AMD EPYC).", "Together these used 15 vCPU-hours."]}}